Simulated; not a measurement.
{"formula": "BaNd2CoO5", "space_group": "Immm", "property": "altermagnetism and spin splitting", "method": {"name": "r²SCAN+U (U = 2.3 eV on Co)", "program": "our DFT code", "known_error": "Its classing of a given order agreed with a second analysis for all 137 antiferromagnets in our tests, so it is as sure as the calculated order and structure."}, "notes": ["The class leaves out the moments of the 4f electrons that are held in the core, and so holds only while those have no order of their own.", "The remaining notes are on the crystal's structure and ground state.", "Nd is calculated as trivalent, with its 4f electrons held in the core, so their moment and levels are left out. Its PAW file is pslibrary's, regenerated with an added f projector that was set by agreement with VASP.", "In our tests on oxides, the gap in r²SCAN with a U missed measured ones by 0.5 eV on average, and was about as often too wide as too narrow.", "r²SCAN+U can choose the wrong magnetic order, or give one to a crystal that really has none."], "structure": {"cell": {"a": 3.818, "b": 5.963, "c": 11.87}, "sites": [["Ba", "2a", 0, 0, 0], ["Nd", "4j", 0.5, 0, 0.2971], ["Co", "2c", 0.5, 0.5, 0], ["O", "2d", 0.5, 0, 0.5], ["O", "8l", 0, 0.2428, 0.3543]], "relaxed_in": "r²SCAN+U (U = 2.3 eV on Co)", "starting_structure": "a measured one from the Crystallography Open Database"}, "values": {"is_altermagnet_without_4f_moments": false, "largest_spin_moment_within_a_sphere_without_4f_moments_μB": 2.47}, "ground_state": {"method": "r²SCAN+U", "program": "our DFT code", "energy_above_hull_meV_per_atom": 0, "magnetic_order_without_4f_moments": "antiferromagnetic"}, "notes_on_the_results": {"notes": ["In the calculated order, spins are opposed in all of the Co–Co pairs at 3.82 Å. The real crystal's pattern can be another.", "It isn't an altermagnet, since a translation takes one spin's atoms to the other's, which makes the two spins' bands the same at every k-point. None of the orders that were searched is one."]}}